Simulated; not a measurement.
{"formula": "Sc2Rh5ZnGe2", "space_group": "P4/mbm", "property": "optical response and colour of a metal", "method": {"name": "r²SCAN", "program": "dft", "known_error": "In our tests on 21 metals, its reflectance near 633 nm missed the measured one by 4 percentage points in the median, but by 19 to 28 in copper, TiN and AuAl₂, and in an earlier test by 38 in VN."}, "notes": ["The spectrum is that of independent particles, without local fields or spin–orbit coupling. The free electrons' damping isn't calculated, but taken as 0.1 eV. The transitions between bands are smeared by 0.1 eV, and their lifetimes, which would smooth peaks and dips, are left out.", "A reflectance is a flat surface's at normal incidence, and the colour is that of its mirror reflection in daylight. They and ε are means over polarisations. The film is free-standing and has that mean ε, and the sunlight is AM1.5G. The sphere is far smaller than the wavelength, and a value for a range is a mean over photon energy.", "The lowest plasmon is taken as the first energy at which ε₁ rises through zero with an ε₂ under 2, or under 5 if that zero is sharp. The strongest peak of energy loss can lie far higher. Over 8 eV ε₁ often grazes zero, so the plasmon can be many eV wide, and another zero could have counted. Its energy hasn't been tested against measurement."], "structure": {"cell": {"a": 9.446, "c": 3.46}, "sites": [["Sc", "4g", 0.1711, 0.6711, 0], ["Rh", "2c", 0, 0.5, 0.5], ["Rh", "8j", 0.0686, 0.2026, 0.5], ["Zn", "2a", 0, 0, 0], ["Ge", "4g", 0.3706, 0.8706, 0]], "relaxed_in": "r²SCAN", "starting_structure": "a calculated one from the Alexandria database"}, "values": {"unscreened_plasma_energy_of_free_electrons_eV": 2.8, "least_unscreened_plasma_energy_over_polarisations_eV": 1.76, "polarisation_of_plasmon_and_onset": "along c", "lowest_plasmon_eV": 13.15, "interband_onset_eV": null, "reflectance_percent": {"450 nm": 47, "550 nm": 54, "633 nm": 58, "650 nm": 59}, "permittivity_at_633_nm": {"ε1": -1.3, "ε2": 19}, "interband_ε2": {"0.5 eV": 73, "0.75 eV": 55, "1 eV": 39, "1.25 eV": 36, "1.5 eV": 28, "2 eV": 19, "3 eV": 13, "5 eV": 7.2}, "plasmonic_quality_−ε1/ε2_at_633_nm": 0.07, "colour_CIELAB": {"L*": 79, "a*": 1, "b*": 7, "C*": 7}, "sunlight_absorbed_by_an_opaque_piece_percent": 42, "daylight_through_a_10_nm_film_percent": 25, "width_of_hyperbolic_range_eV": 0.0, "absorption_of_a_small_sphere_in_water_um2_per_um3": {"400 to 700 nm": 16, "700 to 1350 nm": 4.0}, "mean_interband_ε2_from_800_to_2500_nm": 44}, "ground_state": {"method": "r²SCAN", "program": "dft", "energy_above_hull_meV_per_atom": 63, "magnetic_order": "none"}, "notes_on_the_results": {"notes": ["The free electrons' plasma energy is 2.80 eV (1.8 across c and 4.2 along c). The plasmon is given for light polarised along c, where the crystal conducts best. That polarisation's ε₁ first rises through zero at 2.59 eV, but with an ε₂ of 11 that is too damped to count as a plasmon. The lowest zero that is sharp, or has little loss, is the plasmon at 13.15 eV.", "For light polarised along c, the ε₂ of the transitions between bands is already over 1 at 0.3 eV, the lowest energy that is looked at, so no onset is given. A clear window, in which it stays under 1 just above the plasmon, is looked for only where the plasmon lies under 5 eV.", "At 633 nm, by axis, ε is 3.8 + 22i across c and −12 + 14i along c. Depending on the polarisation, it reflects 53% across c and 68% along c, a contrast of 15 points.", "The absorption of a small sphere of it in water has no strong, clear peak between 0.5 and 5 eV, but rises to 68 μm² per μm³ by 5 eV. The sphere's plasmon needs ε₁ near −3.5 and a small ε₂.", "From 0.3 eV, the lowest energy that is looked at, to 2.40 eV, ε₁ is negative for one polarisation and positive for another, and that is the widest of several such stretches. But to count as hyperbolic it has to be larger in size than ε₂ in both, and no such range is 0.05 eV wide. Within that stretch it comes nearest at 1.41 eV, where ε is 8.6 + 26i across c and −25 + 42i along c."]}, "run_times": {"this_property": ["r²SCAN single point with independent-particle optics (20 atoms, 224 k-points, 112-point k-mesh for the optics, 313 bands, k·p interpolation between the k-points): 6.1 min on 4 vCPUs (Intel Xeon)."]}}